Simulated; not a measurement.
{"property": "core-level binding energies and their shifts (XPS)", "surface": "bare Ir(111)", "species": "What this step leaves on the surface.", "step": "Dissociative adsorption, on bare Ir(111): WF₆ dissociates at its bond to F", "equation": "WF₆ → WF₅* + F*", "notation": "A star marks what is bound to the surface.", "molecules": ["WF₆, tungsten hexafluoride"], "series": ["Core levels after a step on several surfaces: WF₆ dissociates at its bond to F, changing the surface", "Core levels after a step on bare Ir(111): MF₆ dissociates at its bond to F, changing the central atom M", "Core levels after a step on bare Ir(111): WL₆ dissociates at its bond to L, changing the ligand L", "Core levels after a step on bare Ir(111): WF₆ loses one F after another, the first as it arrives from the gas, changing the number of ligands already lost"], "slab": "The slab was cut from the bulk crystal, with 4 atomic layers. The lowest 2 are held at the bulk's places. Here its cell has 64 Ir, W and 6 F in all, on 1.02 nm², which makes 0.98 of the added species per nm².", "definition": "A binding energy is the energy that takes one electron out of that atom's core shell, with the other electrons relaxed and the nuclei held, as in the main line of an X-ray photoelectron spectrum (XPS). It counts from the Fermi level. For a shift from a gas, the clean face's work function is added. A shift is this line less the other, so that a positive one is a higher binding energy. Its initial-state part is the change in the depth of the shell's Kohn–Sham level without a hole, and its final-state part is the rest, which is negative where the hole is better screened. Satellites, multiplets and vibrations are left out.", "method": "Plane-wave PAW DFT in VASP 6.6.1, in r²SCAN, RPBE and PBEsol, all on that one structure, with a cutoff of 450 eV, real-space projectors, Gaussian smearing of 0.15 eV, a shifted 3×3 mesh, and the Coulomb kernel cut off across the vacuum. The PAW files are Ir, W_sv_GW and F. Each energy is the difference of two self-consistent total energies, with and without the hole (ΔSCF). The hole is spherical and has no spin, and the rest of the core is frozen. The runs have no spin. The electron goes to the Fermi level. Our own classical correction, for a charge and its mirror image with the calculated dipole, takes out the repulsion of the hole's periodic images. Charges are Bader's, from critic2, and count the hole's own. They're only a rough guide to a shift, since a hole makes its atom's basin swell, and the border between two atoms of one element moves easily. So a species' gain of Bader electrons overstates what the hole draws from the slab, most of all where its atom is bonded to the surface. A bond here is a distance within about 0.4 Å of the sum of two covalent radii.", "scale": "The calculation gives only differences, so each functional is made to match one measured line of each element, which no shift depends on: W 4f7/2 at 31.4 eV from the Fermi level in tungsten (as given by the X-Ray Data Booklet); F 1s at 694.31 eV in HF gas (as given by Beach, 1985); Ir 4f7/2 at 60.8 eV from the Fermi level in iridium (as given by the X-Ray Data Booklet).", "known_errors": "Our lab check was on faces of metals, clean and with atoms or small molecules. r²SCAN missed 19 measured shifts of the substrate's own top atoms by 0.07 eV on average, or 20% of their mean size (RPBE by 0.06 eV and PBEsol by 0.06 eV), and by 0.1 at most, and had the right sign in 15 of the 15 of 0.2 eV or more. It missed 34 binding energies by 0.20 eV on average, or 0.05% (RPBE by 0.26 eV and PBEsol by 0.27 eV), and by 0.7 at most. In a change of those from one species or surface to another it missed by 0.29 eV, or 23% of the changes' mean size. That met our own marks. It had no case like this one, with such a species on this sort of substrate, so these values' errors may be larger. A transition metal's own line in a compound is less sure: r²SCAN missed 6 measured shifts of Ti, Cr, Fe and Co between gases by 0.45 eV on average, or 18% (HSE06 by 0.30 eV). The scale of W is set in a metallic crystal, and carries over to other materials less well. On such scales r²SCAN's binding energies of gases were off from measurements by -0.1 to +0.1 eV for Sn, -1.2 to -0.3 eV for Ti, -1.1 to -0.3 eV for Cr, +0.3 to +0.4 eV for Fe and +0.2 to +0.9 eV for Co (at most 0.3%), and no other element was tested. A distance between such a line and another element's has that error too, and shifts between like compounds should be surer. On the molecules by which we chose the PAW files, r²SCAN's shifts differed on average from those of all-electron PySCF, whose whole core relaxes, by 0.07 eV for W (1%; 4 molecules; 0.03 eV in the final-state part alone) and 0.03 eV for F (3%; 8 molecules; 0.01 eV in the final-state part alone). No all-electron calculation has tested the frozen core of Ir. In tests on Al, Cu or Ru, a line moved by 0.02 eV on average and 0.07 at most with the holes twice as far apart, at the same coverage (6 holes, in PBEsol); by 0.01 eV on average and 0.02 at most with a finer k-mesh (6 holes, in PBEsol); by 0.04 eV on average and 0.14 at most with a cutoff of 600 eV and exact projectors (6 holes, in r²SCAN). At the top of a tall species the holes' distance moved one by 0.11 eV. No thicker slab of a metal was tested. No shift of a surface species from a free molecule was checked against measurements, and such a one also has the error of the face's vacuum level. The lines are for this coverage, and include the field of the species in the other cells. In three PBEsol tests outside metals, a quarter of the coverage moved a line by 0.14 to 0.37 eV, or 14 to 27% of the species' change to the vacuum level. A line also depends on its structure: bonds 0.02 Å shorter moved one molecule's Hf 4f by 0.22 eV.", "substrate": {"about": "Its own lines are of a hole in a supercell of 64 atoms of the bulk crystal, at the slab's calculated lattice. The scales' crystals have lattices of their own, so even a pure metal's line can differ a little from the one that sets its scale.", "binding_energy_eV": {"Ir 4f7/2": {"r²SCAN": 60.81, "RPBE": 60.81, "PBEsol": 60.81}}, "clean_face's_work_function_eV": {"r²SCAN": 5.56, "RPBE": 5.35, "PBEsol": 5.64}, "work_function_with_the_species_in_r²SCAN_eV": 6.5}, "lines": [{"line": "W 4f7/2", "atom": "W1", "which_is": "W in F5W, bonded to 5 F, and to Ir of the surface", "atoms_like_it_with_itself": 1, "bond_lengths_ang": {"F": [1.83, 1.83, 1.89, 1.98, 1.98], "surface Ir": [2.39]}, "height_over_the_clean_face's_outermost_heavy_atom_ang": 2.6, "binding_energy_eV": {"r²SCAN": 34.24, "RPBE": 34.02, "PBEsol": 33.97}, "shifts": [{"from": "free WF6's W bonded to 6 F", "eV": {"r²SCAN": -6.07, "RPBE": -5.8, "PBEsol": -5.57}, "initial-state_part_in_r²SCAN_eV": -1.89, "final-state_part_in_r²SCAN_eV": -4.18}], "in_r²SCAN": {"bader_charge_without_and_with_the_hole_e": [2.87, 2.48], "species'_gain_of_bader_electrons_with_the_hole": 1.19, "correction_for_the_hole's_images_already_included_eV": 0.0}}, {"line": "F 1s", "atom": "F2", "which_is": "F, bonded to Ir of the surface", "atoms_like_it_with_itself": 1, "bond_lengths_ang": {"surface Ir": [1.94]}, "height_over_the_clean_face's_outermost_heavy_atom_ang": 2.0, "binding_energy_eV": {"r²SCAN": 681.73, "RPBE": 681.87, "PBEsol": 681.94}, "shifts": [{"from": "free WF6's F bonded to W", "eV": {"r²SCAN": -6.11, "RPBE": -5.92, "PBEsol": -5.75}, "initial-state_part_in_r²SCAN_eV": -2.65, "final-state_part_in_r²SCAN_eV": -3.46}], "in_r²SCAN": {"bader_charge_without_and_with_the_hole_e": [-0.56, 0.01], "species'_gain_of_bader_electrons_with_the_hole": 0.5, "correction_for_the_hole's_images_already_included_eV": -0.01}}, {"line": "F 1s", "atom": "F3", "which_is": "F in F5W, bonded to W, and to Ir of the surface", "atoms_like_it_with_itself": 2, "bond_lengths_ang": {"W": [1.98], "surface Ir": [2.24]}, "height_over_the_clean_face's_outermost_heavy_atom_ang": 2.2, "binding_energy_eV": {"r²SCAN": 683.91, "RPBE": 683.9, "PBEsol": 683.99}, "shifts": [{"from": "free WF6's F bonded to W", "eV": {"r²SCAN": -3.92, "RPBE": -3.89, "PBEsol": -3.7}, "initial-state_part_in_r²SCAN_eV": -0.96, "final-state_part_in_r²SCAN_eV": -2.96}], "in_r²SCAN": {"bader_charge_without_and_with_the_hole_e": [-0.65, -0.03], "species'_gain_of_bader_electrons_with_the_hole": 0.58, "range_of_the_like_atoms'_initial-state_shifts_from_this_one_eV": [0.0, 0.07], "correction_for_the_hole's_images_already_included_eV": -0.01}}, {"line": "F 1s", "atom": "F4", "which_is": "F in F5W, bonded to W", "atoms_like_it_with_itself": 1, "bond_lengths_ang": {"W": [1.89]}, "height_over_the_clean_face's_outermost_heavy_atom_ang": 4.2, "doubt": "The hole draws much of an electron from the slab, although it lies over 4 Å above the surface. That state may be weak in a spectrum, whose main line would then lie higher.", "binding_energy_eV": {"r²SCAN": 683.14, "RPBE": 683.24, "PBEsol": 683.29}, "shifts": [{"from": "free WF6's F bonded to W", "eV": {"r²SCAN": -4.69, "RPBE": -4.55, "PBEsol": -4.4}, "initial-state_part_in_r²SCAN_eV": -1.99, "final-state_part_in_r²SCAN_eV": -2.7}], "in_r²SCAN": {"bader_charge_without_and_with_the_hole_e": [-0.58, 0.03], "species'_gain_of_bader_electrons_with_the_hole": 0.84, "correction_for_the_hole's_images_already_included_eV": -0.12}}, {"line": "F 1s", "atom": "F5", "which_is": "F in F5W, bonded to W", "atoms_like_it_with_itself": 2, "bond_lengths_ang": {"W": [1.83]}, "height_over_the_clean_face's_outermost_heavy_atom_ang": 3.1, "binding_energy_eV": {"r²SCAN": 684.42, "RPBE": 684.45, "PBEsol": 684.48}, "shifts": [{"from": "free WF6's F bonded to W", "eV": {"r²SCAN": -3.41, "RPBE": -3.34, "PBEsol": -3.22}, "initial-state_part_in_r²SCAN_eV": -0.67, "final-state_part_in_r²SCAN_eV": -2.74}], "in_r²SCAN": {"bader_charge_without_and_with_the_hole_e": [-0.58, 0.03], "species'_gain_of_bader_electrons_with_the_hole": 0.73, "correction_for_the_hole's_images_already_included_eV": -0.03}}, {"line": "Ir 4f7/2", "atom": "Ir6", "which_is": "surface Ir bonded to 9 Ir, and to W of the species", "atoms_like_it_with_itself": 1, "bond_lengths_ang": {"Ir": "2.71 to 2.90", "species W": [2.39]}, "height_over_the_clean_face's_outermost_heavy_atom_ang": 0.3, "binding_energy_eV": {"r²SCAN": 60.68, "RPBE": 60.63, "PBEsol": 60.61}, "shifts": [{"from": "the substrate's own line", "eV": {"r²SCAN": -0.13, "RPBE": -0.17, "PBEsol": -0.19}, "initial-state_part_in_r²SCAN_eV": -0.46, "final-state_part_in_r²SCAN_eV": 0.33}], "in_r²SCAN": {"bader_charge_without_and_with_the_hole_e": [-0.38, -0.51], "correction_for_the_hole's_images_already_included_eV": 0.0}}, {"line": "Ir 4f7/2", "atom": "Ir7", "which_is": "surface Ir bonded to 9 Ir, and to F of the species", "atoms_like_it_with_itself": 2, "bond_lengths_ang": {"Ir": "2.65 to 2.77", "species F": [2.2]}, "height_over_the_clean_face's_outermost_heavy_atom_ang": 0.0, "binding_energy_eV": {"r²SCAN": 60.56, "RPBE": 60.54, "PBEsol": 60.56}, "shifts": [{"from": "the substrate's own line", "eV": {"r²SCAN": -0.25, "RPBE": -0.27, "PBEsol": -0.25}, "initial-state_part_in_r²SCAN_eV": -0.24, "final-state_part_in_r²SCAN_eV": -0.01}], "in_r²SCAN": {"bader_charge_without_and_with_the_hole_e": [0.15, -0.01], "correction_for_the_hole's_images_already_included_eV": 0.0}}, {"line": "Ir 4f7/2", "atom": "Ir8", "which_is": "surface Ir bonded to 9 Ir, and to F of the species", "atoms_like_it_with_itself": 1, "bond_lengths_ang": {"Ir": "2.69 to 2.75", "species F": [1.94]}, "height_over_the_clean_face's_outermost_heavy_atom_ang": 0.0, "binding_energy_eV": {"r²SCAN": 60.94, "RPBE": 60.95, "PBEsol": 60.96}, "shifts": [{"from": "the substrate's own line", "eV": {"r²SCAN": 0.14, "RPBE": 0.14, "PBEsol": 0.15}, "initial-state_part_in_r²SCAN_eV": 0.14, "final-state_part_in_r²SCAN_eV": 0.0}], "in_r²SCAN": {"bader_charge_without_and_with_the_hole_e": [0.33, 0.14], "correction_for_the_hole's_images_already_included_eV": 0.0}}], "agreement_of_the_functionals": {"shifts_whose_sign_they_agree_on": 8, "shifts_whose_sign_they_disagree_on": 0, "their_mean_span": "0.20 eV, or 7% of the shifts' mean size"}, "clean_face's_top_atoms'_binding_energies_in_r²SCAN_eV": ["Ir bonded to 9 Ir, 0.0 Å deep: 60.34", "Ir bonded to 12 Ir, 2.2 Å deep: 60.96"], "structure": {"about": "In Å, with z along the outward normal. The atoms with lines are numbered, and the rest of the species and the slab's nearest atoms follow.", "cell_ang": [[10.844, 0.0, 0.0], [-5.422, 9.391, 0.0], [0.0, 0.0, 21.0]], "atoms": ["W1 0.00 0.00 0.00", "F2 4.06 -1.78 -0.59", "F3 -1.34 -1.42 -0.36", "F4 -0.01 -0.91 1.66", "F5 1.39 1.05 0.57", "Ir6 -0.02 0.56 -2.32", "Ir7 1.35 -1.82 -2.56", "Ir8 4.07 -1.80 -2.53", "F -1.31 1.13 0.60", "F 1.26 -1.48 -0.39", "Ir -1.40 -1.81 -2.56", "Ir 1.33 -3.34 -4.73", "Ir 2.70 -1.02 -4.72", "Ir 4.05 -3.34 -4.73", "Ir 5.39 -1.02 -4.74", "Ir 6.77 -1.81 -2.60", "Ir -0.02 -1.00 -4.75", "Ir -1.37 2.90 -2.58", "Ir 2.69 -4.18 -2.59", "Ir 1.33 2.90 -2.58", "Ir 5.42 -4.16 -2.59", "Ir -0.02 -4.17 -2.59", "Ir 5.41 0.58 -2.59", "Ir 2.70 0.59 -2.60", "Ir -2.75 0.57 -2.60", "Ir -1.36 1.33 -4.77", "Ir 1.33 1.33 -4.77"]}, "run_times": ["the ground state of a slab in VASP, in PBEsol and then RPBE and then r²SCAN (71 atoms): 3,439 s on 16 vCPUs (Intel Xeon).", "a core hole of a slab in VASP, in PBEsol and then RPBE and then r²SCAN, 8 runs (71 atoms): 3,002 to 14,851 s each on 16 vCPUs (AMD EPYC, Intel Xeon)."]}